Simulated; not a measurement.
{"formula": "Pd", "space_group": "R-3m", "property": "Bader charges", "method": {"name": "r²SCAN, with Bader's analysis of the density", "program": "our DFT code", "known_error": "In our tests on over 100 crystals, our DFT code's and VASP's mean charges of an element differed by 0.01 e in the median, and by about 0.3 e at most, in perchlorates, where our DFT code's match a calculation with all the electrons."}, "notes": ["A Bader charge is not an oxidation state: in a salt it's usually smaller, and in an alloy it also counts how the atoms share the space.", "Our own script averages the atoms' charges, and gives any maximum of the density on a bond between two like atoms of a non-metal or metalloid to those atoms.", "Electrons between the atoms, as in an electride, count as an atom's unless the density has a maximum there."], "caution": "The crystal's structure or ground state is in some doubt; see the notes after the results.", "structure": {"cell": {"a": 2.757, "c": 20.512}, "sites": [["Pd", "3a", 0, 0, 0], ["Pd", "6c", 0, 0, 0.2225]], "relaxed_in": "r²SCAN", "starting_structure": "a calculated one from the Alexandria database"}, "values": {"mean_charges_e": {"Pd": 0.0}, "mean_basin_volumes_Å3": {"Pd": 15.0}}, "ground_state": {"method": "r²SCAN", "program": "our DFT code", "energy_above_hull_meV_per_atom": 19, "magnetic_order": "ferromagnetic"}, "notes_on_the_results": {"notes": ["The remaining notes are on the crystal's structure and ground state.", "Another structure of this formula, a measured one (COD 9008478) in space group Fm-3m, lies 18 meV per atom below the crystal.", "DFT often gives a metal weak moments that the real one lacks, so this one's may not be real."]}, "run_times": {"this_property": ["Our DFT code, r²SCAN single point with Bader charges (3 atoms, 5,776 k-points, spin-polarised): 90 s on 4 vCPUs (AMD EPYC)."]}}